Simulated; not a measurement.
{"formula": "Au2ZrAl", "space_group": "Fm-3m", "property": "surface energy and work function", "of": {"face": "(1 0 0)", "termination": "half a plane of Au, with ZrAl at 1.65 Å beneath it as cut"}, "method": {"name": "r²SCAN on a slab", "program": "dft", "known_error": "In our r²SCAN tests, work functions were 0.2 eV too low on average and up to 0.7 (37 faces of 16 crystals), and five elements' mean surface energies within 21% of measurement; compounds' are untested."}, "notes": ["The surface stress is rough: in our test on one face of a metal, it went from 0.8 to 1.9 N/m with the mesh and the thickness.", "The cut leaves half of one plane on each side, and a face that ends in a whole plane can have very different values.", "The cut breaks 27.5 Au–Au (3.31 Å), 18.3 Au–Al (2.86 Å), 18.3 Au–Zr (2.86 Å) and 9.2 Zr–Al (3.31 Å) bonds per nm², for the two new faces together.", "The slab is bare and stoichiometric. A learned potential (PET-OMat) chose its cut and starting positions, from which r²SCAN relaxed it. A reconstruction may have been missed, and no other thickness was tried.", "The values leave out spin–orbit coupling."], "structure": {"cell": {"a": 6.61}, "sites": [["Au", "8c", 0.25, 0.25, 0.25], ["Zr", "4a", 0, 0, 0], ["Al", "4b", 0.5, 0.5, 0.5]], "relaxed_in": "r²SCAN", "starting_structure": "a calculated one from the Materials Cloud three-dimensional crystals database, as copied in the data set Massive Atomic Diversity", "slab": {"atoms": 20, "thickness_A": 16.5, "surface_cell": {"a": 4.67, "b": 4.67, "gamma": 90.0}}}, "values": {"surface_energy_J_per_m2": 1.66, "work_function_eV": 4.69, "tensile_surface_stress_averaged_over_directions_N_per_m": 1.2, "outer_atoms_move_out_from_slab_middle_A": {"Au": -0.27}}, "ground_state": {"method": "r²SCAN", "program": "dft", "energy_above_hull_meV_per_atom": 39, "magnetic_order": "none"}, "notes_on_the_results": {"notes": ["Another cut of this face gives 1.61 J/m², as the mean of its two sides."]}, "run_times": {"this_property": ["The learned potential PET-OMat, first guess at the structure, which DFT may not use (4 atoms): 12 s on 4 vCPUs (Intel Xeon).", "The learned potential PET-OMat, screening and relaxations of candidate slabs, 3 runs (at most 112 atoms): from 31 s (1 face) to 2.3 min (8 faces) on 16 vCPUs (AMD EPYC), summing to 3.6 min.", "r²SCAN relaxation in a fixed cell (28 atoms, 48 k-points, cell with vacuum, 7 steps): 3.0 min on 4 vCPUs (Intel Xeon 6975P-C).", "r²SCAN relaxation in a fixed cell, 5 runs (cell with vacuum): from 20 s (16 atoms, 64 k-points, 5 steps) to 2.0 min (32 atoms, 40 k-points, 6 steps) on 16 vCPUs (Intel Xeon), summing to 4.9 min.", "r²SCAN single point, 3 runs: from 18 s (4 atoms, 2,880 k-points) to 2.2 min (28 atoms, 108 k-points, cell with vacuum) on 4 vCPUs, summing to 3.5 min.", "r²SCAN single point, 6 runs: from 14 s (16 atoms, 144 k-points, cell with vacuum) to 57 s (32 atoms, 84 k-points, cell with vacuum) on 16 vCPUs, summing to 3.4 min.", "r²SCAN single point (4 atoms, 2,448 k-points): 46 s on 4 vCPUs (AMD EPYC 7R43).", "Together these used 3.7 vCPU-hours.", "These runs were for 6 cuts of its faces together."]}}